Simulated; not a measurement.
{"formula": "Cu5Ge", "space_group": "C2/m", "property": "electric field gradients and quadrupole couplings", "method": {"name": "r²SCAN", "program": "dft", "known_error": "In our tests on 74 crystals, 83 quadrupole couplings of various elements lay typically 10% from the measured ones, and within 25% four times in five, though small ones can be far off."}, "notes": ["The gradients are for atoms at rest. Vzz is the tensor's principal value of largest size. A coupling is the size of eQVzz/h, for the isotope's tabulated quadrupole moment Q (Stone, IAEA, INDC(NDS)-0833, 2021). A site's number counts its element's sites in the structure's order."], "caution": "Some of these results are doubtful; see the notes after them.", "structure": {"cell": {"a": 8.09, "b": 3.684, "c": 5.127, "beta": 109.12}, "sites": [["Cu", "2a", 0, 0, 0], ["Cu", "4i", 0.3295, 0, 0.671], ["Cu", "4i", 0.3365, 0, 0.1637], ["Ge", "2c", 0, 0, 0.5]], "relaxed_in": "r²SCAN", "starting_structure": "a calculated one from the Alexandria database"}, "values": {"sites": {"Cu1": {"Vzz_1e21_V_per_m2": 2.98, "asymmetry": 0.64, "Vzz_axis": "along c (towards a neighbouring Ge)", "isotope": "63Cu", "quadrupole_coupling_size_MHz": 15.9, "highest_NQR_line_MHz": 8.47}, "Cu2": {"Vzz_1e21_V_per_m2": 1.37, "asymmetry": 0.91, "Vzz_axis": "at 65° to its shortest bond (to Cu)", "isotope": "63Cu", "quadrupole_coupling_size_MHz": 7.28, "highest_NQR_line_MHz": 4.11}, "Cu3": {"Vzz_1e21_V_per_m2": -1.59, "asymmetry": 0.4, "Vzz_axis": "at 52° to its shortest bond (to Cu)", "isotope": "63Cu", "quadrupole_coupling_size_MHz": 8.43, "highest_NQR_line_MHz": 4.33}, "Ge": {"Vzz_1e21_V_per_m2": -1.5, "asymmetry": 0.5, "isotope": "73Ge", "quadrupole_coupling_size_MHz": 7.13, "highest_NQR_line_MHz": 1.16}}}, "ground_state": {"method": "r²SCAN", "program": "dft", "energy_above_hull_meV_per_atom": 17, "magnetic_order": "none"}, "notes_on_the_results": {"notes": ["By Löwdin's projections, Cu1's d orbitals hold 9.77 electrons, and dxy + dx²−y² − (dxz + dyz)/2 − dz² is +0.05, with z along the axis of Vzz; Cu2's d orbitals hold 9.77 electrons, and dxy + dx²−y² − (dxz + dyz)/2 − dz² is +0.03, with z along the axis of Vzz; Cu3's d orbitals hold 9.77 electrons, and dxy + dx²−y² − (dxz + dyz)/2 − dz² is −0.03, with z along the axis of Vzz. These counts move charge from anions to cations, so they compare only between sites with like neighbours, and to about 0.03 electron. A positive imbalance makes Vzz more positive, but uneven p orbitals, which aren't counted, often outweigh it.", "At Ge, a coarser mesh of k-points may change the gradient by up to a quarter, or by 0.04 × 10²¹ V/m² where it is small.", "Where the asymmetry is near 1, Vzz's sign and axis say little."]}, "run_times": {"this_property": ["r²SCAN single point with electric field gradients, 2 runs (6 atoms): 18 s (2,800 k-points) and 45 s (5,808 k-points) on 16 vCPUs (AMD EPYC).", "r²SCAN single point (6 atoms, 1,470 k-points): 57 s on 4 vCPUs (AMD EPYC).", "Together these used 21 vCPU-minutes."]}}